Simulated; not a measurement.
{"formula": "Te", "space_group": "P3_121", "property": "relaxed structure and ground state", "method": {"name": "LAK", "program": "VASP 6.6.1", "in_general": "The crystal is relaxed with density functional theory in VASP, a plane-wave PAW code, using LAK, a meta-GGA functional, with spin. DFT starts from a learned potential's guess (PET-MAD or PET-OMat) where that lies near the starting structure, and from the starting structure too where the guess goes far. A few collinear magnetic orders are tried wherever a moment survives, and the relaxation keeps the starting symmetry unless such an order lowers it. All this is at 0 K, for perfectly ordered crystals, without zero-point energy, spin–orbit coupling, a Hubbard U or long-range dispersion forces. VASP gives the energies, forces and stresses, and our own optimiser moves the atoms and the cell, with the stress corrected for the finite cutoff.", "caveats": ["Spin–orbit coupling, which is left out, may narrow this gap. In our tests on 257 tellurides, pooled over methods from PBE and r²SCAN to hybrids and G₀W₀, it took 0.2 eV off the gap in the median, and up to 0.6."]}, "values": {"volume_Å3_per_atom": 42.36, "density_g_per_cm3": 5.0, "formation_energy_eV_per_atom": 0.0, "band_gap_eV": 1.0, "least_direct_gap_eV": 1.14, "magnetic_order": "none"}, "structure": {"cell": {"a": 5.012, "c": 5.843}, "sites": [["Te", "3a", 0.2342, 0, "1/3"]], "relaxed_in": "LAK", "starting_structure": "a measured one from the Crystallography Open Database", "before_relaxation": {"space_group": "P3_121", "cell": {"a": 4.457, "c": 5.929}, "sites": [["Te", "3a", 0.2633, 0, "1/3"]]}}, "measured": ["Measured at an unlisted temperature: a = 4.457 Å and c = 5.929 Å (Cherin and Unger, Acta Crystallographica 23, 670, 1967; COD 2310839). The relaxed volume is 24.6% larger. In the measured cell, the relaxed fractional coordinates put every atom within 0.13 Å of its measured place."], "notes_on_the_results": {"notes": ["Relaxed Te: space group P3_121, 3 atoms in the primitive cell, 42.36 Å³ per atom, 5.00 g/cm³", "Neighbours: Te has 2 Te at 2.82 Å (103° apart).", "The strongest bonds, judged by their lengths, form chains, and the shortest contact between those is Te–Te at 3.92 Å.", "Formation energy: 0.000 eV per atom, from trigonal Te (space group P3_121).", "Magnetism: no moments survive from a start with parallel spins.", "Band gap (LAK): 1.00 eV, indirect, from L to H. The least direct gap is 1.14 eV, at a point near k = (0.3, 0.35, 0.5). Spin–orbit coupling, which is left out, may narrow this gap. In our tests on 257 tellurides, pooled over methods from PBE and r²SCAN to hybrids and G₀W₀, it took 0.2 eV off the gap in the median, and up to 0.6. Here k is in the reciprocal axes of the conventional cell."]}, "run_times": {"this_calculation": ["VASP, LAK single point (3 atoms, 48 k-points, spin-polarised, light settings): 19 s on 4 vCPUs (Intel Xeon).", "The learned potential PET-OMat, finite-difference Hessian to precondition DFT's relaxation, 3 runs (3 atoms): 8 to 16 s each on 4 vCPUs (AMD EPYC), summing to 38 s.", "VASP, LAK relaxation, 3 runs (3 atoms): from 39 s (4×4×4 k-mesh, 3 steps) to 66 s (48 k-points, 6 steps) on 4 vCPUs (Intel Xeon), summing to 2.8 min.", "VASP, LAK single point with band energies (3 atoms, 100 k-points, bands at 197 k-points): 1.9 min on 4 vCPUs (Intel Xeon).", "Together these used 22 vCPU-minutes."]}}